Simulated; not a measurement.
{"formula": "Au2NbVS4", "space_group": "P-6m2", "property": "band gap", "method": {"name": "HSE06, without phonons or spin–orbit coupling", "program": "dft", "known_error": "In our tests on 44 magnetic insulators of 3d metals, HSE06 missed the measured gap, mostly an edge of absorption, by 0.7 eV on average, and was usually too wide."}, "notes": ["Whether the gap is direct is judged in the zone of the magnetic cell, which is twice as large as the crystal's primitive cell and folds its bands.", "HSE06 can open a false gap in a magnetic chalcogenide, pnictide or intermetallic compound of V, Cr, Fe, Co or Ni that is really a metal, or make a real gap far too wide: in one of our tests three times the measured one.", "HSE06 with spin–orbit coupling isn't set up here for magnets.", "Spin–orbit coupling, which is left out, may change this gap.", "The remaining notes are on the crystal's structure and ground state.", "r²SCAN can give a metal moments that are too large, or that the real one lacks, and can choose the wrong order."], "caution": "Some of these results are doubtful; see the notes after them.", "structure": {"cell": {"a": 3.319, "c": 15.202}, "sites": [["Au", "2g", 0, 0, 0.2549], ["Nb", "1c", "1/3", "2/3", 0], ["V", "1f", "2/3", "1/3", 0.5], ["S", "2g", 0, 0, 0.102], ["S", "2g", 0, 0, 0.4072]], "relaxed_in": "r²SCAN", "starting_structure": "a calculated one from the Open Quantum Materials Database"}, "values": {"band_gap_eV": 0.37, "gap_type": "indirect", "least_direct_gap_eV": 0.53, "band_gap_with_spin_orbit_eV": null}, "ground_state": {"method": "r²SCAN", "program": "dft", "energy_above_hull_meV_per_atom": 3, "band_gap_eV": 0.0, "magnetic_order": "antiferromagnetic"}, "notes_on_the_results": {"notes": ["HSE06's state is the lower of two that were found with the d or f orbitals filled differently, by 7 meV per atom.", "The remaining notes are on the crystal's structure and ground state.", "In its magnetic order, a distortion strains the crystal by up to 0.3% and shifts atoms by up to 0.03 Å, which is averaged out in the structure that is given.", "The ground state's bands, in r²SCAN, touch or overlap only slightly, and that functional can close a real gap.", "The ground state leaves out spin–orbit coupling, which would change its few states at the Fermi level."]}, "run_times": {"this_property": ["HSE06 single point with band energies (16 atoms, 64 k-points, bands at 6 k-points, spin-polarised): 2.0 min on 16 vCPUs (AMD EPYC).", "HSE06 single point with band energies, 2 runs (16 atoms, 64 k-points, spin-polarised): 98 s (bands at 6 k-points) and 2.0 min (bands at 16 k-points) on 32 vCPUs (AMD EPYC).", "PBEsol+U single point, 4 runs (16 atoms, 15 k-points, spin-polarised): 11 to 13 s each on 4 vCPUs (AMD EPYC), summing to 50 s.", "PBEsol+U search for the lowest filling of the orbitals (16 atoms, 15 k-points, spin-polarised, light settings): 3.7 min on 4 vCPUs (AMD EPYC).", "Together these used 2.8 vCPU-hours."]}}